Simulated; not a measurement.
{"formula": "Na3GdF7", "space_group": "P1", "property": "magnetic ground state among collinear orders", "method": {"name": "r²SCAN", "program": "dft", "known_error": "On compounds whose moments are Gd's in our tests, it told rightly whether a magnet has a net moment or is an antiferromagnet in 74 of 88, and gave a net moment to 14 of the 68 antiferromagnets. Its competing phases and elements may have used any of our builds. Put on one zero, their energies agreed within 0.13 meV per atom in nine of ten, but about one magnetic run in fifty ended in another state."}, "notes": ["The moments are spins alone, and a site's is that within a sphere whose radius is about 0.4 of its atom's shortest bond.", "A label such as F6 counts that element's sites, in the structure's order."], "caution": "Some of these results are doubtful; see the notes after them.", "structure": {"cell": {"a": 5.659, "b": 5.681, "c": 6.166, "alpha": 115.97, "beta": 116.24, "gamma": 91.16}, "sites": [["Na", "1a", 0, 0, 0], ["Na", "1a", 0.2616, 0.7006, 0.4409], ["Na", "1a", 0.5665, 0.5669, 0.0167], ["Gd", "1a", 0.8697, 0.3012, 0.5687], ["F", "1a", 0.1847, 0.6857, 0.7719], ["F", "1a", 0.186, 0.3368, 0.9666], ["F", "1a", 0.4416, 0.9644, 0.2881], ["F", "1a", 0.6123, 0.1189, 0.7053], ["F", "1a", 0.6423, 0.5989, 0.6817], ["F", "1a", 0.8499, 0.3575, 0.2266], ["F", "1a", 0.9505, 0.9224, 0.3211]], "relaxed_in": "r²SCAN", "starting_structure": "a calculated one from the Alexandria database"}, "values": {"magnetic_order": "ferrimagnetic", "kind_of_order_is_decided_in_this_method": false, "net_moment_μB_per_formula_unit": 6.0, "magnetisation_T": 0.45, "site_moments_μB": {"Gd": 6.83, "F6": -0.06, "F3": -0.44, "F4": -0.44, "F1": -0.07}, "list_of_orders": [{"order": "parallel spins on Gd with F3 and F4 opposed", "energy_meV_per_magnetic_atom": 0}, {"order": "spins opposed in all of the Gd–Gd pairs at 5.66 Å, all at 5.68 Å and none at 6.17 Å", "energy_meV_per_magnetic_atom": 0.1}, {"order": "spins opposed in all of the Gd–Gd pairs at 5.66 Å, half at 5.68 Å and half at 6.17 Å", "energy_meV_per_magnetic_atom": 2.2}, {"order": "spins opposed in all of the Gd–Gd pairs at 5.66 Å, none at 5.68 Å and all at 6.17 Å", "energy_meV_per_magnetic_atom": 4.2}]}, "ground_state": {"method": "r²SCAN", "program": "dft", "energy_above_hull_meV_per_atom": 74}, "notes_on_the_results": {"notes": ["By their coarse meshes of k-points, the list's energies can be several meV off.", "The crystal's relaxation began in space group Cm with 11 atoms in the primitive cell, and didn't keep that symmetry.", "The magnetic order is undecided, since the lowest states are too close to rank with confidence. One of them has opposed spins and no net moment, and the values are for another.", "This is the lowest state found from 34 collinear starts. The list's distances and energies, per Gd, are from rougher runs with fewer k-points, on one structure close to the final one. In the rougher runs, an opposed order at +2.2 meV per Gd has a gap in r²SCAN that is 0.09 eV wider than parallel spins'. Spins are opposed in all of the contacts between its F₂ radicals and their nearest Gd atoms, at 2.39 Å. In the list, each spin on F was started as it lies to its nearest metal spin in this state, unless it has other directions. Spins are parallel on the metal atoms, but some on F are opposed to them, so it's in effect a ferrimagnet. The list leaves out further states.", "At its size, the gap in r²SCAN is typically 20 to 40% too narrow, by our tests, and can be under half the real one."]}}